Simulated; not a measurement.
{"reaction": "VBr2 → VBr + Br", "what": "Loss of Br from vanadium dibromide as a radical, in the gas", "about": "Each species is calculated as one uncharged molecule in vacuum, in its lowest form found, whatever its form in a real solid, liquid or vapour. Molecules are chosen to fill series, and some have never been made.", "series": ["Loss of Br from MBr2 as a radical, in the gas", "Loss of X from VX2 as a radical, in the gas", "Loss of Br from VBrₙ as a radical, in the gas"], "method": {"program": "The DFT code, in Gaussian basis sets, with all electrons and scalar relativity (X2C).", "structures": "Shapes, conformers and spins were searched with the learned potential OrbMol-v2. The lowest few of each spin were then relaxed in PBE0-D3(BJ), which also gave the harmonic vibrations. That used x2c-TZVPPall on C and H, and the energies' basis on other atoms.", "energies": "Single points on those structures, each with a search for lower electronic states, in x2c-TZVPPall (quadruple zeta from K on) with added diffuse functions, and with no counterpoise correction. Open shells are unrestricted, and so is a singlet where that lowers it. Each species has the spin that is lowest in ωB97M-V, which is the main method. ωB97M(2) is a double hybrid. Its second-order term can fail badly for a partly filled d shell, above all in the first row.", "CCSD(T)": "On restricted Hartree–Fock orbitals, in x2c-TZVPPall, plus MP2's change on going to x2c-QZVPPall with added diffuse functions. Hf to Hg instead have cc-pwCVTZ-PP and cc-pwCVQZ-PP, with core potentials. The valence is correlated, with any shells just under it, and the rest is frozen. It isn't extrapolated to a complete basis. Where CCSD(T)'s reference wasn't Hartree–Fock's lowest determinant, both runs of MP2 kept that reference, by maximum overlap. ", "thermal_terms": "An ideal gas at 1 bar, of rigid rotors with PBE0-D3(BJ)'s unscaled harmonic vibrations. The entropy of modes under about 100 cm⁻¹ is damped by Grimme's formula. Only one conformer counts, so entropies and free energies of floppy molecules are rough. All the methods share these terms, and the spin–orbit shift.", "charges_and_bond_orders": "Intrinsic charges and spin populations come from the DFT code's own form of intrinsic atomic orbitals, and bond orders are Wiberg–Mayer indices in similar orbitals.", "spin_orbit_coupling": "Only degenerate radicals' first-order lowering is counted, from their PBE0 orbitals, or for a free atom from the DFT code's built-in PBE atom."}, "check_against_measurements": "On 30 measured transition metals' bond enthalpies (nearly all to F, Cl or methyl, and none of them to Zr or Hf), ωB97M-V is off by a mean of 18 kJ/mol (4.8%), and passes the marks that were set beforehand. Its changes between like molecules are 23% off, and 47 of the 49 clear ones have the right sign. The other methods' mean errors are PBE0-D3(BJ) 3.7%, r²SCAN-D4 6.2%, ωB97M(2) 5.3%, CCSD(T) 3.8% on 25. CCSD(T)'s leaves out 1 case with a free Cu atom or opposed spins, withheld by a rule made after this check showed that such values can be far off.", "check_of_the_search": "Of 139 random reactions that were searched again, with 2.5 times the effort and other random starts, 0 of 263 species and 2 of 32 saddles came out over 4 kJ/mol lower. The largest fall in a barrier was 41 kJ/mol (13%). The reaction enthalpies moved by a mean of 0.1 kJ/mol (0.04%). That leaves out 1 whose repeat hadn't ended.", "doubts": ["Some of these results are doubtful; see the notes after them."], "products_less_reactants": {"enthalpy_at_298_K_kJ_per_mol": {"ωB97M-V": 382.5, "PBE0-D3(BJ)": 389.8, "r²SCAN-D4": 395.9, "ωB97M(2)": 405.6, "CCSD(T)": 415.0}, "agreement": "The 5 values agree on its sign. They span 33 kJ/mol, or 9% of ωB97M-V's.", "its_parts_kJ_per_mol": {"ωB97M-V electronic energy": 400.4, "spin–orbit shift": -17.3, "PBE0-D3(BJ) zero-point energy": -2.2, "heating to 298 K": 1.7}, "PBE0-D3(BJ)_entropy_at_298_K_J_per_mol_K": 128, "ωB97M-V_Gibbs_energy_at_1_bar_kJ_per_mol": {"298 K": 344, "500 K": 317, "700 K": 289}, "D3(BJ)_dispersion's_part_of_PBE0's_value_kJ_per_mol": 3.5}, "the_broken_bond_in_PBE0-D3(BJ)": {"ligand": "Br", "distances_Å": {"V–Br": 2.338}, "bond_order": 0.84, "relaxed_force_constant_N_per_m": 189, "ligand's_intrinsic_charge_e": -0.5, "ligand's_Bader_charge_e": -0.64, "electronic_energy_to_part_the_unrelaxed_fragments_kJ_per_mol": 408, "their_relaxation_afterwards_kJ_per_mol": {"the rest": -1, "the ligand": 0}}, "ceilings_on_the_rate": {"method": "A rough ceiling, as no path was searched: the equilibrium constant, times the rate at which the two products would rejoin if every collision of hard spheres 5 Å across did so, and at most kT/h. A barrier to rejoining, a change of spin or the need to line up makes the real rate lower, perhaps by powers of ten. It's the forward rate alone, in the high-pressure limit, so a small molecule at a reactor's pressure can be far slower, and a surface far faster. The rates aren't checked against measurements, and an error of 10 kJ/mol changes one 8-fold at 300 °C. The methods share their entropies, whose error can be tenfold too, and isn't in the spread.", "200 °C": {"log10_of_the_rate_per_s": {"ωB97M-V": -25.6, "PBE0-D3(BJ)": -26.4, "r²SCAN-D4": -27.1, "ωB97M(2)": -28.2, "CCSD(T)": -29.2}, "spread_across_methods_in_powers_of_ten": 3.6, "in_ωB97M-V": {"set_by": "the products' parting", "ΔH_kJ_per_mol": 382, "log10_of_the_prefactor_of_exp(−ΔH/RT)_per_s": 16.6}}, "300 °C": {"log10_of_the_rate_per_s": {"ωB97M-V": -18.2, "PBE0-D3(BJ)": -18.9, "r²SCAN-D4": -19.5, "ωB97M(2)": -20.3, "CCSD(T)": -21.2}, "spread_across_methods_in_powers_of_ten": 3.0, "in_ωB97M-V": {"set_by": "the products' parting", "ΔH_kJ_per_mol": 382, "log10_of_the_prefactor_of_exp(−ΔH/RT)_per_s": 16.6}}, "400 °C": {"log10_of_the_rate_per_s": {"ωB97M-V": -13.0, "PBE0-D3(BJ)": -13.6, "r²SCAN-D4": -14.1, "ωB97M(2)": -14.8, "CCSD(T)": -15.5}, "spread_across_methods_in_powers_of_ten": 2.5, "in_ωB97M-V": {"set_by": "the products' parting", "ΔH_kJ_per_mol": 382, "log10_of_the_prefactor_of_exp(−ΔH/RT)_per_s": 16.6}}}, "species": [{"species": "VBr2", "name": "vanadium dibromide", "formula": "Br2V", "spin": "quartet", "⟨S²⟩_in_ωB97M-V": 3.761, "spins_tried": ["doublet", "quartet"], "electronic_energies_of_other_low_spins_over_this_one_kJ_per_mol": {"broken-symmetry doublet (a mixture of spins, with ⟨S²⟩ = 1.67 in ωB97M-V)": {"ωB97M-V": 78.1, "PBE0-D3(BJ)": 79.9, "r²SCAN-D4": 78.8, "ωB97M(2)": 80.4}}, "starts_relaxed": {"by the learned potential": 14, "by DFT, until clearly higher": 6}, "in_PBE0-D3(BJ)": {"bonds_to_the_centre": [{"ligand": "Br", "count": 2, "distances_Å": {"V–Br": 2.338}, "bond_order": 0.84, "relaxed_force_constant_N_per_m": 189, "ligand's_intrinsic_charge_e": -0.5}], "angles_degrees": {"Br–V–Br": [180]}, "centre's_charge_e": {"intrinsic": 1.0, "Bader": 1.27}, "centre's_intrinsic_spin_population": 3.14, "dipole_moment_D": 0.0, "highest_filled_level_eV": -7.47, "orbital_gap_eV": 4.24, "zero_point_energy_kJ_per_mol": 4.0, "entropy_at_298_K_J_per_mol_K": 313, "strongest_harmonic_infrared_bands_[cm⁻¹,km/mol]": [[398, 152]], "atoms_Å": "V 0.000 0.000 0.000; Br -1.961 0.496 1.173; Br 1.960 -0.498 -1.174"}}, {"species": "VBr", "name": "vanadium monobromide", "formula": "BrV", "spin": "quintet", "⟨S²⟩_in_ωB97M-V": 6.008, "spins_tried": ["singlet", "triplet", "quintet"], "electronic_energies_of_other_low_spins_over_this_one_kJ_per_mol": {"broken-symmetry triplet (a mixture of spins, with ⟨S²⟩ = 2.87 in ωB97M-V)": {"ωB97M-V": 55.3, "PBE0-D3(BJ)": 80.5, "r²SCAN-D4": 83.5, "ωB97M(2)": 58.8}}, "starts_relaxed": {"by the learned potential": 22, "by DFT, until clearly higher": 3}, "in_PBE0-D3(BJ)": {"bonds_to_the_centre": [{"ligand": "Br", "count": 1, "distances_Å": {"V–Br": 2.371}, "bond_order": 0.76, "relaxed_force_constant_N_per_m": 171, "ligand's_intrinsic_charge_e": -0.59}], "centre's_charge_e": {"intrinsic": 0.59, "Bader": 0.68}, "centre's_intrinsic_spin_population": 4.0, "dipole_moment_D": 4.63, "highest_filled_level_eV": -5.65, "orbital_gap_eV": 3.22, "zero_point_energy_kJ_per_mol": 1.8, "entropy_at_298_K_J_per_mol_K": 266, "strongest_harmonic_infrared_bands_[cm⁻¹,km/mol]": [[305, 29]], "atoms_Å": "V 0.000 0.000 0.000; Br -0.058 0.834 2.219"}}, {"species": "Br", "name": "bromine atom", "formula": "Br", "smiles": "[Br]", "spin": "doublet", "⟨S²⟩_in_ωB97M-V": 0.752}], "notes_on_the_results": {"doubts": ["ωB97M-V's reaction energy is 33 kJ/mol below CCSD(T)'s 433 (both electronic), so the main value is unsure.", "The DFT code warned of VBr2 in CCSD(T) (reference not lowest), so that method's value is less sure.", "CCSD(T) is unsure for VBr, whose T1 diagnostic is 0.050."]}, "run_times": ["search over shapes, conformers and spins, with the learned potential OrbMol-v2, 2 runs (2 to 3 atoms): 13 to 16 s each on 4 vCPUs (AMD EPYC).", "PBE0-D3(BJ) relaxations and vibrations, in the DFT code, 3 runs (1 to 3 atoms): 7 to 2,357 s each on 4 vCPUs (AMD EPYC, Intel Xeon).", "single points in four functionals, with PBE0's charges and bond orders, in the DFT code, 5 runs (1 to 3 atoms): 12 to 521 s each on 4 vCPUs (AMD EPYC, Intel Xeon).", "CCSD(T) in a triple-zeta basis, and MP2 in a quadruple-zeta one, in the DFT code, 2 runs (3 atoms): 200 to 238 s each on 8 vCPUs (AMD EPYC, Intel Xeon).", "CCSD(T) in a triple-zeta basis, and MP2 in a quadruple-zeta one, in the DFT code, 2 runs (1 to 2 atoms): 4 to 109 s each on 4 vCPUs (AMD EPYC).", "PBE0-D3(BJ) single points of the two unrelaxed fragments, in the DFT code (2 atoms): 19 s on 4 vCPUs (AMD EPYC)."]}